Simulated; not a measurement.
{"series": "Capture at the levels of Pb_Si in β-Si₃N₄", "what_changes": "the charge", "about": "These values are gathered from the members' own records, and the series may have further members that aren't given here. A pair of members is compared in the methods that have both. The methods disagree on it if two put it in opposite orders, each by more than any stated margin, and it's otherwise too close to tell if one is within that margin. Signs are counted likewise. A percentage is null where the mean size is within the margin. Agreement between methods doesn't show that they're right.", "quantities": [{"quantity": "the level above the valence band, in eV", "methods_and_checks": ["DFT, in supercells of 120 to 224 sites, with the screened hybrid HSE06, r²SCAN with 1/ε∞ of exact exchange (DD-r²SCAN), the middle-range hybrid HISS and plain r²SCAN. Each has its own band edges and its own curves, along the line between the two charges' minima. A small v is a vacancy. HSE06's levels passed their lab check, missing 55 measured ones, mostly in Si, Ge and GaN, by 0.13 eV on average (10% of the gap), while HISS's and r²SCAN's failed it. HSE06's differences within a host missed by 0.14 eV, nearly their own mean size, its only three in oxides were about 0.4 eV too shallow, and no gate oxide or silicon nitride was checked."], "members": [{"member": "(0/-1)", "note": "-1 is never the stable charge.", "HSE06": 4.01, "DD-r²SCAN": 4.55, "HISS": 4.66, "r²SCAN": 3.24}, {"member": "(-1/-2)", "note": "-1 is never the stable charge. Its own record has further notes. In Pb_Si(-2), Pb has left its site.", "HSE06": 2.43, "DD-r²SCAN": 3.05, "HISS": 3.13}]}, {"quantity": "the mean of the two charges' relaxation energies, in eV", "methods_and_checks": ["DFT, in supercells of 120 to 224 sites, with the screened hybrid HSE06, r²SCAN with 1/ε∞ of exact exchange (DD-r²SCAN), the middle-range hybrid HISS and plain r²SCAN. Each has its own band edges and its own curves, along the line between the two charges' minima. A small v is a vacancy. These missed their lab check: 20 in HSE06, mostly in GaN, were too large by 0.17 eV on average (53% of their mean), as an offset and not a factor, though changes within a host were good to 28%."], "members": [{"member": "(0/-1)", "note": "-1 is never the stable charge.", "HSE06": 0.98, "DD-r²SCAN": 1.02, "HISS": 1.07, "r²SCAN": 0.92}, {"member": "(-1/-2)", "note": "-1 is never the stable charge. Its own record has further notes. In Pb_Si(-2), Pb has left its site.", "HSE06": 1.95, "DD-r²SCAN": 2.05, "HISS": 2.13, "r²SCAN": 1.78}], "agreement": {"margin": 0.03, "all methods": {"on_each_member's_sign": {"disagree": 0}, "on_each_pair's_order": {"disagree": 0}}, "DD-r²SCAN against HSE06": {"on_each_member's_sign": {"disagree": 0}, "on_each_pair's_order": {"disagree": 0}, "mean_difference": 0.07, "mean_absolute_difference_as_percent_of_the_mean_size": 4.8, "mean_absolute_difference_in_changes_between_members_as_percent_of_their_mean_size": 6.2}, "HISS against HSE06": {"on_each_member's_sign": {"disagree": 0}, "on_each_pair's_order": {"disagree": 0}, "mean_difference": 0.135, "mean_absolute_difference_as_percent_of_the_mean_size": 9.2, "mean_absolute_difference_in_changes_between_members_as_percent_of_their_mean_size": 9.3}, "r²SCAN against HSE06": {"on_each_member's_sign": {"disagree": 0}, "on_each_pair's_order": {"disagree": 0}, "mean_difference": -0.115, "mean_absolute_difference_as_percent_of_the_mean_size": 7.8, "mean_absolute_difference_in_changes_between_members_as_percent_of_their_mean_size": 11.3}}}, {"quantity": "the classical barrier to capturing a hole, in eV, where the level is in the gap and the curves give one under 2.5", "methods_and_checks": ["DFT, in supercells of 120 to 224 sites, with the screened hybrid HSE06, r²SCAN with 1/ε∞ of exact exchange (DD-r²SCAN), the middle-range hybrid HISS and plain r²SCAN. Each has its own band edges and its own curves, along the line between the two charges' minima. A small v is a vacancy. These missed their lab check: half of 16 in HSE06 were 0.12 to 2.3 eV where the measured activation energy is under 0.09, so a high one doesn't show that the real capture is slow."], "members": [{"member": "(0/-1)", "note": "-1 is never the stable charge. HSE06's is over 2.5."}, {"member": "(-1/-2)", "note": "-1 is never the stable charge. Its own record has further notes. In Pb_Si(-2), Pb has left its site. HSE06's is 0.5 to 0.9, by where the extension begins. DD-r²SCAN's and HISS's rest on an extended curve."}]}]}